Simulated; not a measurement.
{"formula": "Y6AuP2Se3", "space_group": "C2/m", "property": "orbital make-up of the electronic states", "method": {"name": "r²SCAN, with Löwdin's projections of the states", "program": "our DFT code", "known_error": "In our tests on 61 crystals, our DFT code and VASP agreed within 0.05 eV on a centre and 1 point on a share nine times in ten, but another choice of orbitals often changes a share by 10 to 60% of itself, and typically moves a centre by 0.1 eV, or by 0.3 for an early metal's d and 0.7 for a metal's p."}, "notes": ["Our DFT code projects the states on free atoms' orbitals, made orthogonal by Löwdin's method, and our own script averages over energy, so counts and shares are approximate.", "A shell's centre is the mean energy of the middle 80% of its filled states, over all its element's atoms, and its marks are the means around their 10% and 90% points. Its count includes its share of the bonds, so a formally empty shell has one too.", "Energies are from the Fermi level, and states are counted down to −12 eV, or −17 for Y 4d, P 3p and Se 4p. A shell may have gaps between its marks, so its centre is a mean and needn't be a level. Weight in a distant band can pull a mark far out, and the centre too.", "Densities of states are of both spins, and are converged to about 5%, except beside narrow peaks and in dips. Those at the Fermi level are averaged over about 0.1 eV, so beside a steep edge they take in its tail.", "The rest of the states lies in shells that aren't named, such as most elements' outer s, or in no orbital, as between the atoms. Most metals' empty p shells aren't projected on, so their neighbours' counts and shares take in part of that weight.", "The d shell of Y is wide enough to take in part of the neighbours' states, so its weight in the filled states and at the Fermi level can be too high.", "These states are calculated without spin–orbit coupling, which would split Au 5d and Se 4p."], "values": {"filled_shells": {"Y 4d": {"electrons_per_atom": 2.1, "centre_eV": null, "lower_mark_eV": null, "upper_mark_eV": -0.3}, "Au 5d": {"electrons_per_atom": 9.5, "centre_eV": -5.38, "lower_mark_eV": -5.7, "upper_mark_eV": -4.8}, "P 3p": {"electrons_per_atom": 4.0, "centre_eV": -3.21, "lower_mark_eV": -4.5, "upper_mark_eV": -2.6}, "Se 4p": {"electrons_per_atom": 4.7, "centre_eV": -4.59, "lower_mark_eV": -5.7, "upper_mark_eV": -3.5}}, "states_at_the_fermi_level_per_eV_per_atom": 0.49, "mean_states_per_eV_per_atom_in_ranges_from_the_fermi_level": {"−1.5 to 0 eV": 0.28, "−0.3 to 0 eV": 0.48, "0 to 0.3 eV": 0.4, "0 to 1.5 eV": 0.44}, "shares_at_the_fermi_level_percent": {"Y 4d": 75, "Se 4p": 5, "P 3p": 3, "Au 5d": 1, "the rest": 16}, "states_at_the_fermi_level_per_eV_per_atom_of_its_element": {"Y 4d": 0.73, "Au 5d": 0.058, "P 3p": 0.082, "Se 4p": 0.099}}, "structure": {"cell": {"a": 17.854, "b": 4.028, "c": 8.251, "beta": 103.69}, "sites": [["Y", "4i", 0.1668, 0, 0.0969], ["Y", "4i", 0.1721, 0, 0.5724], ["Y", "4i", 0.4954, 0, 0.7499], ["Au", "2a", 0, 0, 0], ["P", "4i", 0.3326, 0, 0.6642], ["Se", "2c", 0, 0, 0.5], ["Se", "4i", 0.3322, 0, 0.1687]], "relaxed_in": "r²SCAN", "starting_structure": "a calculated one from the Alexandria database"}, "ground_state": {"method": "r²SCAN", "program": "our DFT code", "energy_above_hull_meV_per_atom": 41, "magnetic_order": "none"}, "notes_on_the_results": {"notes": ["Part of Y 4d lies far down, among the s bands, which pull its lower mark down to −8.7 eV, and can pull its centre too, which comes out at −3.20 eV, so neither is given as a value.", "Within 1.5 eV of the Fermi level the density of states, per eV and atom and averaged over about 0.1 eV, is highest (0.56) at the upper end of that range. Unaveraged, it is under 0.002, as in a gap or a very light band, from about −2.03 to −1.13 eV."]}, "run_times": {"this_property": ["Our DFT code, r²SCAN single point with density of states (12 atoms, 405 k-points, 2,312-point k-mesh for the density of states): 90 s on 16 vCPUs (AMD EPYC)."]}}